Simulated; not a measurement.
{"formula": "Zn2GaCr3Se8", "space_group": "R-3m", "property": "dielectric response", "method": {"name": "r²SCAN finite displacements for the vibrations and the Born charges, by forces and Berry phases, and PBEsol+U (U = 2.8 eV on Cr) perturbation theory for the electronic permittivity, at 0 K, in its magnetic order", "program": "dft", "known_error": "In our tests on magnetic insulators, nearly all with a U, PBEsol's electronic permittivity on its own structures was typically 17% above the measured one (17 crystals, whose mean errors ran from 5 to 40%), and in CrN, where it stood in as it does here, both permittivities were about 35% above those of one measured film."}, "notes": ["The indices and the reflectance, at normal incidence, hold well below the gap and above the vibrations, and the polarisability is by Clausius and Mossotti's relation. A single permittivity is a mean over directions, and the single index and the reflectance follow from the mean electronic permittivity. The principal indices are listed lowest first, and the birefringence is their spread.", "Tensors have x along a and y in the plane of a and b, and a Born tensor is that of the atom at its site's listed position, with a row for each direction of the field. An element's sites are numbered in the structure's order.", "The listed frequencies are harmonic, at Γ and transverse, with each degenerate set given once. Stability away from Γ wasn't calculated.", "The remaining notes are on the crystal's structure and ground state.", "r²SCAN can choose the wrong magnetic order, or give one to a crystal that really has none."], "caution": "Some of these results are doubtful; see the notes after them.", "structure": {"cell": {"a": 7.477, "c": 18.322}, "sites": [["Zn", "6c", 0, 0, 0.376], ["Ga", "3a", 0, 0, 0], ["Cr", "9d", 0.5, 0, 0.5], ["Se", "6c", 0, 0, 0.2411], ["Se", "18h", 0.1551, 0.8449, 0.0879]], "relaxed_in": "r²SCAN", "starting_structure": "a calculated one from the Materials Project"}, "values": {"static_permittivity": 15.8, "electronic_permittivity": 12.0, "ionic_permittivity": 3.75, "refractive_index": 3.47, "principal_refractive_indices": [3.408, 3.495, 3.495], "birefringence": 0.088, "reflectance_below_the_gap": 0.305, "electronic_polarisability_Å3_per_formula_unit": 55.5, "static_permittivity_tensor": [[16.0, 0, 0], [0, 16.0, 0], [0, 0, 15.3]], "electronic_permittivity_tensor": [[12.2, 0, 0], [0, 12.2, 0], [0, 0, 11.6]], "born_charges_e": [{"site": "Zn", "mean": 2.36, "tensor": [[2.25, 0, 0], [0, 2.25, 0], [0, 0, 2.59]]}, {"site": "Ga", "mean": 3.46, "tensor": [[2.68, 0, 0], [0, 2.68, 0], [0, 0, 5.02]]}, {"site": "Cr", "mean": 1.89, "tensor": [[1.56, 0, 0], [0, 2.9, -0.32], [0, -0.3, 1.21]]}, {"site": "Se1", "mean": -1.61, "tensor": [[-1.49, 0, 0], [0, -1.49, 0], [0, 0, -1.86]]}, {"site": "Se2", "mean": -1.77, "tensor": [[-1.91, 0.17, 0.28], [0.17, -1.72, -0.16], [0.29, -0.17, -1.69]]}], "infrared_active_frequencies_cm-1": [78, 84, 96, 134, 181, 189, 196, 199, 222, 235, 264, 285, 286, 293], "permittivity_that_each_adds": [0.72, 0.0, 0.2, 0.11, 0.02, 0.0, 0.97, 0.43, 0.15, 0.04, 0.99, 0.08, 0.02, 0.03], "other_optical_frequencies_cm-1": [97, 105, 106, 132, 146, 148, 175, 176, 214, 215, 230, 243], "highest_polar_longitudinal_frequency_cm-1": 296}, "ground_state": {"method": "r²SCAN", "program": "dft", "energy_above_hull_meV_per_atom": 34, "magnetic_order": "antiferromagnetic"}, "notes_on_the_results": {"notes": ["Perturbation theory here doesn't take r²SCAN with spin, so the electronic permittivity is PBEsol+U's, on the same structure. HSE06 gave no electronic permittivity. The response to a field didn't converge with the k-points of our usual mesh, and no finer one was run. So PBEsol stood in for HSE06, with a U of 2.8 eV on Cr. In our tests PBEsol+U's value was 8 to 34% above HSE06's in seven magnets, and 81% in one with a narrow gap, so it doesn't compare well with another crystal's in HSE06.", "Of the 3.75 that the ions add to the mean permittivity, 0.99 comes from the vibration at 264 cm⁻¹ (kinetic energy 73% Cr and 25% Se), 0.97 from that at 196 cm⁻¹ (38% Ga, 31% Zn and 28% Se) and 0.72 from that at 78 cm⁻¹ (46% Se, 39% Ga and 12% Cr). The polar vibrations' mean frequency, weighted by what each adds and taken over inverse squares, is 137 cm⁻¹.", "The lowest optical vibration's kinetic energy is 46% Se, 39% Ga and 12% Cr, and the highest one's 86% Cr and 11% Se.", "With so narrow a gap the electronic permittivity can be far off.", "The structure's symmetry forbids piezoelectricity.", "For comparison, the crystal was relaxed again and calculated wholly in PBEsol, with a U of 2.8 eV on Cr. Its volume there is 1.2% smaller. Its gap on the k-mesh is then 0.47 eV. That gives a mean electronic permittivity of 11.94 and a static one of 15.2, with the lowest vibration at 70 cm⁻¹. That relaxation, and any run in PBEsol with phonons or Berry phases, count in this record's times, but not in its values.", "A separate calculation in HSE06, on the structure that is given, and free to go on to a finer k-mesh, gave a mean electronic permittivity of 8.82.", "The remaining notes are on the crystal's structure and ground state.", "Without a U, the gap in r²SCAN of a compound with moments on an open d shell can be several times too narrow."]}, "run_times": {"this_property": ["r²SCAN finite-difference Γ-point phonons with their ground state (28 atoms, 49 k-points, spin-polarised): 18 min on 16 vCPUs (Intel Xeon).", "r²SCAN single point with Berry-phase polarisation, 12 runs (28 atoms, 5×5×5 k-mesh, spin-polarised): 54 s to 3.5 min each on 16 vCPUs, summing to 23 min.", "HSE06 single point (28 atoms, 16 k-points, spin-polarised): 2.0 min on 16 vCPUs (Intel Xeon).", "HSE06 DFPT permittivity and Born charges with their ground state (28 atoms, 16 k-points, spin-polarised): 74 min on 32 vCPUs (Intel Xeon).", "PBEsol+U single point, 6 runs (28 atoms, 25 k-points, spin-polarised): 20 to 45 s each on 4 vCPUs (AMD EPYC), summing to 2.9 min.", "PBEsol+U single point, 3 runs (28 atoms, spin-polarised): from 11 s (64 k-points) to 18 s (128 k-points) on 16 vCPUs, summing to 44 s.", "PBEsol+U search for the lowest filling of the orbitals (28 atoms, 4 k-points, spin-polarised, light settings): 10 s on 4 vCPUs (AMD EPYC).", "PBEsol+U single point with band energies, 4 runs (28 atoms, 64 k-points, spin-polarised): from 17 s (bands at 3 k-points) to 41 s (bands at 39 k-points) on 16 vCPUs, summing to 1.8 min.", "PBEsol+U DFPT permittivity and Born charges with their ground state (28 atoms, 64 k-points, further k-points of its own for the field's response, spin-polarised): 8.9 min on 16 vCPUs (Intel Xeon).", "PBEsol+U relaxation (28 atoms, 32 k-points, spin-polarised, 5 steps): 14 s on 16 vCPUs (AMD EPYC).", "PBEsol+U DFPT Γ-point phonons, permittivity and Born charges with their ground state (28 atoms, 64 k-points, further k-points of its own for the field's response, spin-polarised): 35 min on 16 vCPUs (Intel Xeon).", "Together these used 64 vCPU-hours."]}}